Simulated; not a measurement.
{"film": "amorphous ZrO₂", "guest": "Tl", "charge": "+1", "method": "Plane-wave PAW DFT in our DFT code, at Γ, in fixed periodic cells with one added atom of the guest. Many starts were proposed by a learned potential, and r²SCAN found every structure here, with a cutoff of 330 eV, coarse grids and a held total spin. Energies are single points at those structures, with a free spin and the program's search for lower electronic states, in r²SCAN, r²SCAN+rVV10 and PBEsol at 570 eV, and in HSE06 and DD-PBE0 at 510 eV. (The cutoffs are smooth, and the program's warnings quote their upper ends, 10% higher.) Another method may prefer another site, spin or path than r²SCAN's. DD-PBE0 is PBE0 with 1/ε∞ of exact exchange, here 0.22. A full shell with a wide gap was tested for a magnetic state only in r²SCAN. There is no spin–orbit coupling, and no thermal or zero-point term. A cell's highest filled and lowest empty Kohn–Sham levels are given where they lie at the guest, shifted for its images, which can put them outside the gap.", "cells": "The film is modelled by 6 periodic cells, with no surface, which were chosen from 12 for a low energy and a wide gap. First the learned potential PET-MAD-S 1.6 quenched them from the melt at a median rate of about 70 K/ps, with springs to keep hot anions from pairing. r²SCAN, in an earlier build of our DFT code, then aged each by keeping whichever of over 100 local disturbances lowered it, and r²SCAN+rVV10 relaxed it to zero stress. This record uses 3 of them.", "check_against_measurements": "This film and charge haven't been checked. In the method's main check, which it missed, singly charged ions' barriers in SiO₂ and As₂Se₃ were about a quarter too low. Six looser comparisons were from 56% too low to 31% too high, and four disputed or doubtful measurements were missed by factors of 2 to 9.", "known_errors": "Cells' barriers scatter by a median 21% of their mean. A missed chain leaves a barrier too high, and a missed site too low. Searched twice as hard from another seed, 11 barriers under 2.8 eV moved by a mean of 7% (37% at worst). Higher ones are usually too high: 11 moved by a mean of 12% (39% at worst), mostly downwards. The RPA, at r²SCAN's structures, differed from 113 full shells' barriers by a mean of 4%, and VASP's r²SCAN from 14 barriers by 1%. In cells four times as large, 9 barriers at charge +1 moved by a mean of 1.4%, and 3 other saddles weren't found again. Real films have rarer and deeper traps, and other defects, than a few small cells do.", "film_alone": {"atoms_in_a_cell": {"O": 72, "Zr": 36}, "density_g_per_cm3": 5.51, "r²SCAN_permittivity_at_Γ_as_a_median_of_three_cells": {"static": 21.48, "optical": 4.61}, "gap_at_Γ_eV": {"r²SCAN": 4.1, "r²SCAN+rVV10": 4.09, "PBEsol": 3.59, "HSE06": 5.17, "DD-PBE0": 5.66}}, "definitions": "A cell's barrier is the highest top on the lowest chain of hops found that takes the guest from its lowest site to a site at least 10 Å away, and counts from the lowest site. The search, in r²SCAN, pulled the guest from the low sites in many directions, ran elastic bands between some of them, converged the saddles that mattered, and relaxed to both sides of each. The other methods were run only at the first site and r²SCAN's one or two highest tops, so they can miss their own highest. It's that atom's own barrier, with no field and no other defect. The charge is the whole cell's, and the barrier has no correction for its images. The film's strain energy is that of its atoms as they stand, with the guest taken away, over the untouched film. Its lasting change compares the last site with the first, each emptied and relaxed. Two of the film's atoms count as bonded up to 0.33 Å over their covalent radii's sum, unless both are Si, Ge, B or P and they share two or more N, O or C neighbours. A bond is listed as broken or made only if their distance also changes by over 0.5 Å, and a metal's contacts with metals, Si or Ge aren't listed.", "this_charge's_mean_energy_over_the_stablest_at_mid-gap_eV": {"r²SCAN": 0.0, "HSE06": 0.0}, "mean_barrier_eV": {"r²SCAN": 4.37, "r²SCAN+rVV10": 4.37, "PBEsol": 4.07, "HSE06": 4.48, "DD-PBE0": 4.46}, "methods_spread_percent_of_r²SCAN's": 9, "methods_agree_on_the_cells'_order": true, "rates": {"about": "log₁₀ of the rate a second of such a move, from each method's mean barrier, with an assumed prefactor of 10¹³ a second, no field, and the film and the charge unchanged. An error of 0.2 eV is 1.5 powers of ten at 400 °C.", "100 °C": {"r²SCAN": -46.0, "r²SCAN+rVV10": -46.0, "PBEsol": -42.0, "HSE06": -47.5, "DD-PBE0": -47.2, "r²SCAN's_slowest_and_fastest_cells": [-51.1, -39.6]}, "400 °C": {"r²SCAN": -19.7, "r²SCAN+rVV10": -19.7, "PBEsol": -17.5, "HSE06": -20.5, "DD-PBE0": -20.4, "r²SCAN's_slowest_and_fastest_cells": [-22.6, -16.1]}}, "by_cell": {"cell 1": {"search": "3 paths that a learned potential proposed, 236 pulls and 13 bands met 71 sites and 22 converged saddles, in 8,292 force calls, of which the last 4,835 gained little or nothing.", "barrier_eV": {"r²SCAN": 3.89, "r²SCAN+rVV10": 3.87, "PBEsol": 3.73, "HSE06": 4.11, "DD-PBE0": 4.07}, "r²SCAN": {"lowest_site": {"film's_bonds_changed": {"broken": {"Zr–O": 2}, "made": {"Zr–O": 3}}, "neighbours_Å": "O 2.41, O 2.45, O 2.47, O 2.50, Zr 2.98, Zr 3.22", "guest's_Bader_charge_e": 0.67, "cell's_moment_μB": 0, "highest_filled_level": {"over_the_film's_valence_edge_eV": 0.36, "share_on_the_guest": 0.27}, "film's_strain_energy_eV": 1.84, "atoms_within_3.6_Å_of_the_guest_xyz": "O 1.41 -1.73 0.92; O -1.72 0.25 1.73; O -1.41 -2.03 0.04; O -0.29 -0.68 -2.39; O 2.26 0.68 1.35; O 2.46 1.00 -1.25; Zr -1.81 2.29 0.62; O -2.90 0.87 -0.68; Zr 3.10 -0.79 0.08; Zr 1.08 2.78 -1.21; O -1.12 2.85 -1.49; Zr -2.34 -0.10 -2.52; O 0.61 1.73 -2.94; Zr 1.77 0.02 -3.03; Zr -2.37 -1.74 1.93; O -0.05 3.53 0.51"}, "highest_top": {"distance_from_the_lowest_site_Å": 5.2, "film's_bonds_changed_since_then": {"broken": {"Zr–O": 8}, "made": {"Zr–O": 6}}, "neighbours_Å": "O 2.40, O 2.53, O 2.71, Zr 2.84, Zr 2.93", "guest's_Bader_charge_e": 0.66, "cell's_moment_μB": 0, "highest_filled_level": {"over_the_film's_valence_edge_eV": 0.33, "share_on_the_guest": 0.2}, "lowest_empty_level": {"over_the_film's_valence_edge_eV": 2.99, "share_on_the_guest": 0.25}, "film's_strain_energy_eV": 4.16, "atoms_within_3.6_Å_of_the_guest_xyz": "O 1.59 -1.37 1.17; O -2.17 1.30 -0.04; O 0.99 2.15 1.32; O 0.02 2.43 -1.22; O -2.14 -1.66 -0.27; Zr 0.91 0.98 -2.51; Zr -2.70 -0.28 1.10; O -1.08 -0.64 -2.66; O 2.53 1.14 -1.26; Zr 2.34 -1.99 -0.59; O 1.53 -1.06 -2.66; O -1.50 -1.83 2.22; Zr -1.10 2.97 0.81; O 0.39 -0.33 3.31; Zr 0.48 -2.26 2.53; O -1.95 0.77 2.77; Zr 2.97 1.69 0.64"}, "hops": [{"top_eV": 2.84, "neighbours_at_the_top_Å": "O 2.41, O 2.41, O 2.44, O 2.60, O 2.68, Zr 2.79, Zr 2.91, Zr 3.05", "next_site_eV": 2.66, "neighbours_there_Å": "O 2.23, O 2.24, O 2.42, O 2.68, Zr 2.78, Zr 2.91", "guest_moves_Å": 3.6, "film's_largest_move_Å": 1.6, "lesser_sites_passed": 1}, {"top_eV": 3.89, "neighbours_at_the_top_Å": "O 2.40, O 2.53, O 2.71, Zr 2.84, Zr 2.93", "next_site_eV": 3.34, "neighbours_there_Å": "O 2.23, O 2.25, O 2.47, O 2.55, Zr 2.79, Zr 2.98", "guest_moves_Å": 2.4, "film's_largest_move_Å": 1.6, "lesser_sites_passed": 1}, {"top_eV": 3.77, "neighbours_at_the_top_Å": "O 2.16, O 2.25, O 2.30, O 2.58, Zr 2.78, Zr 2.81, Zr 3.29", "next_site_eV": 2.09, "neighbours_there_Å": "O 2.20, O 2.34, O 2.56, O 2.56, Zr 2.76, Zr 2.98", "guest_moves_Å": 1.6, "film's_largest_move_Å": 2.2, "lesser_sites_passed": 2}, {"top_eV": 2.48, "neighbours_at_the_top_Å": "O 2.22, O 2.32, O 2.53, O 2.54, Zr 2.68", "next_site_eV": 1.11, "neighbours_there_Å": "O 2.42, O 2.49, O 2.50, O 2.65, Zr 2.94, Zr 3.11", "guest_moves_Å": 3.0, "film's_largest_move_Å": 1.7}], "film's_bonds_changed_at_the_end": {"broken": {"Zr–O": 4}, "made": {"Zr–O": 2}}, "lasting_change_in_the_film_eV": -0.89}}, "cell 2": {"search": "5 paths that a learned potential proposed, 241 pulls and 7 bands met 103 sites and 30 converged saddles, in 11,435 force calls, of which the last 5,096 gained little or nothing.", "barrier_eV": {"r²SCAN": 4.75, "r²SCAN+rVV10": 4.76, "PBEsol": 4.32, "HSE06": 4.82, "DD-PBE0": 4.81}, "r²SCAN": {"lowest_site": {"film's_bonds_changed": {"made": {"Zr–O": 1}}, "neighbours_Å": "O 2.57, O 2.60, O 2.62, O 2.69", "guest's_Bader_charge_e": 0.7, "cell's_moment_μB": 0, "highest_filled_level": {"over_the_film's_valence_edge_eV": 0.82, "share_on_the_guest": 0.32}, "film's_strain_energy_eV": 0.65, "atoms_within_3.6_Å_of_the_guest_xyz": "O -1.60 -1.56 -1.27; O 0.79 -0.74 2.36; O 2.57 -0.50 -0.11; O -0.66 2.38 1.07; O 1.34 1.99 -1.30; O 0.86 -0.61 -2.56; O -3.04 -0.23 1.02; Zr -2.28 1.54 1.95; Zr 2.71 -0.39 1.98; Zr -1.28 -0.83 -3.04; Zr 0.05 3.40 -0.56; O 2.69 1.78 1.36; O -0.73 -3.38 0.76; Zr -2.61 -2.39 0.30; O 1.14 -3.02 -1.49"}, "highest_top": {"distance_from_the_lowest_site_Å": 8.9, "film's_bonds_changed_since_then": {"broken": {"Zr–O": 17}, "made": {"Zr–O": 16}}, "neighbours_Å": "O 2.29, O 2.40, O 2.51, O 2.56, Zr 2.74, Zr 2.82", "guest's_Bader_charge_e": 0.66, "cell's_moment_μB": 0, "highest_filled_level": {"over_the_film's_valence_edge_eV": 1.01, "share_on_the_guest": 0.24}, "film's_strain_energy_eV": 3.14, "atoms_within_3.6_Å_of_the_guest_xyz": "O 1.00 1.69 -1.18; O 1.52 0.54 1.77; O -0.80 -0.87 -2.21; O -1.70 0.85 1.71; Zr -2.25 -1.45 -0.59; O 0.14 -2.68 -0.61; O -1.22 -1.88 1.61; Zr -0.12 -0.33 2.80; Zr 2.41 1.71 0.36; Zr -0.02 0.89 -2.94; O 1.53 -0.45 -2.93; O 0.47 3.17 1.25; O -1.76 2.95 -0.27; Zr 0.76 -2.35 -2.46"}, "hops": [{"top_eV": 3.82, "neighbours_at_the_top_Å": "O 2.42, O 2.42, O 2.43, O 2.57, Zr 3.02", "next_site_eV": 0.95, "neighbours_there_Å": "O 2.39, O 2.49, Zr 3.10", "guest_moves_Å": 3.6, "film's_largest_move_Å": 3.4, "lesser_sites_passed": 8}, {"top_eV": 1.87, "neighbours_at_the_top_Å": "O 2.38, O 2.51, O 2.60, Zr 3.30", "next_site_eV": 1.23, "neighbours_there_Å": "O 2.38, O 2.40, Zr 3.10, Zr 3.33", "guest_moves_Å": 0.2, "film's_largest_move_Å": 2.2}, {"top_eV": 4.26, "neighbours_at_the_top_Å": "O 2.33, O 2.46, O 2.65, O 2.69, Zr 3.04, Zr 3.16", "next_site_eV": 1.83, "neighbours_there_Å": "O 2.53, O 2.54, O 2.55, O 2.56, O 2.63, Zr 2.97", "guest_moves_Å": 2.4, "film's_largest_move_Å": 2.8}, {"top_eV": 3.99, "top_is": "the highest point of a pull or a band, as no saddle converged", "neighbours_at_the_top_Å": "O 2.23, O 2.47, O 2.54, O 2.63, Zr 2.67, Zr 3.08", "next_site_eV": 2.74, "neighbours_there_Å": "O 2.34, O 2.51, O 2.60, Zr 3.11", "guest_moves_Å": 3.8, "film's_largest_move_Å": 1.5, "lesser_sites_passed": 1}, {"top_eV": 3.84, "neighbours_at_the_top_Å": "O 2.29, O 2.38, O 2.40, O 2.62, Zr 2.70", "next_site_eV": 2.78, "neighbours_there_Å": "O 2.26, O 2.30, O 2.34, Zr 2.69", "guest_moves_Å": 1.6, "film's_largest_move_Å": 2.1}, {"top_eV": 4.75, "neighbours_at_the_top_Å": "O 2.29, O 2.40, O 2.51, O 2.56, Zr 2.74, Zr 2.82", "next_site_eV": 0.54, "neighbours_there_Å": "O 2.51, O 2.58, O 2.60, O 2.63", "guest_moves_Å": 7.7, "film's_largest_move_Å": 1.2, "lesser_sites_passed": 2}], "film's_bonds_changed_at_the_end": {"broken": {"Zr–O": 11}, "made": {"Zr–O": 11}}, "lasting_change_in_the_film_eV": 0.4}}, "cell 3": {"search": "9 paths that a learned potential proposed, 191 pulls and 9 bands met 98 sites and 39 converged saddles, in 9,328 force calls, of which the last 4,699 gained little or nothing.", "barrier_eV": {"PBEsol": 4.15, "HSE06": 4.5, "DD-PBE0": 4.49}, "r²SCAN": {"lowest_site": {"film's_bonds_changed": "none", "neighbours_Å": "O 2.38, O 2.49, O 2.51, Zr 3.09", "guest's_Bader_charge_e": 0.69, "cell's_moment_μB": 0, "highest_filled_level": {"over_the_film's_valence_edge_eV": 0.4, "share_on_the_guest": 0.29}, "film's_strain_energy_eV": 0.71, "atoms_within_3.6_Å_of_the_guest_xyz": "O -0.61 -2.28 0.36; O -0.91 -0.82 -2.18; O -0.86 0.94 2.16; O 2.24 -1.59 -0.50; O 2.44 0.77 1.17; O -1.97 2.16 0.02; O 0.79 2.84 -0.06; Zr 2.45 1.69 -0.83; Zr -2.22 -2.00 -1.17; Zr 0.84 2.17 2.24; O 0.71 1.95 -2.63; Zr -0.85 2.96 -1.48; Zr 1.12 -3.30 -0.17; O -3.43 -0.27 -0.81"}, "highest_top": {"distance_from_the_lowest_site_Å": 6.3, "film's_bonds_changed_since_then": {"broken": {"Zr–O": 5}, "made": {"Zr–O": 2}}, "neighbours_Å": "O 2.27, O 2.32, O 2.40, O 2.47, O 2.60, Zr 2.82, Zr 2.87", "guest's_Bader_charge_e": 0.58, "cell's_moment_μB": 0, "highest_filled_level": {"over_the_film's_valence_edge_eV": 1.09, "share_on_the_guest": 0.25}, "film's_strain_energy_eV": 3.26, "atoms_within_3.6_Å_of_the_guest_xyz": "O 1.94 -0.51 -1.07; O 0.78 1.26 1.79; O 0.45 -2.26 0.69; O -0.29 2.30 -0.84; O -2.24 -0.63 -1.15; Zr -2.35 1.38 -0.73; Zr -1.57 -2.39 0.11; Zr 1.38 2.71 0.41; O -0.73 -2.46 -1.85; Zr 1.35 -2.60 -1.26; Zr -1.08 1.40 2.73; O -1.92 2.36 1.19; Zr 3.04 -0.59 1.07; O 3.21 1.53 0.56"}, "hops": [{"top_eV": 3.13, "neighbours_at_the_top_Å": "O 2.38, O 2.41, O 2.45, O 2.48, Zr 2.71", "next_site_eV": 2.78, "neighbours_there_Å": "O 2.36, O 2.37, O 2.48, O 2.51, Zr 2.76", "guest_moves_Å": 3.3, "film's_largest_move_Å": 2.3, "lesser_sites_passed": 3}, {"top_eV": 4.42, "neighbours_at_the_top_Å": "O 2.14, O 2.29, Zr 2.75, Zr 2.77", "next_site_eV": 3.54, "neighbours_there_Å": "O 2.24, O 2.48, O 2.50, O 2.66, Zr 2.69, O 2.70", "guest_moves_Å": 0.6, "film's_largest_move_Å": 0.9, "lesser_sites_passed": 2}, {"neighbours_at_the_top_Å": "O 2.27, O 2.32, O 2.40, O 2.47, O 2.60, Zr 2.82, Zr 2.87", "next_site_eV": 0.36, "neighbours_there_Å": "O 2.37, O 2.41, O 2.45, Zr 2.89", "guest_moves_Å": 6.9, "film's_largest_move_Å": 1.9, "lesser_sites_passed": 1}, {"top_eV": 0.65, "neighbours_at_the_top_Å": "O 2.33, O 2.36", "next_site_eV": 0.0, "neighbours_there_Å": "O 2.38, O 2.49, O 2.51, Zr 3.09", "guest_moves_Å": 2.2, "film's_largest_move_Å": 0.3}], "film's_bonds_changed_at_the_end": "none", "lasting_change_in_the_film_eV": 0.0}}}, "run_times": ["further relaxations at one charge, in r²SCAN at the searches' cutoff, in our DFT code, 3 runs (109 atoms): 49 to 71 s each on one H100.", "a stretch of the search for hops, in r²SCAN at the searches' cutoff, in our DFT code, 6 runs (109 atoms): 327 to 769 s each on one H100.", "searches for saddles and their ends with a learned potential, and not DFT, 6 runs (109 atoms): 295 to 624 s each on one shared H100.", "saddles from proposed paths, in r²SCAN at the searches' cutoff, in our DFT code, 3 runs (109 atoms): 54 to 147 s each on one H100.", "bands that could complete a lower chain, in r²SCAN at the searches' cutoff, in our DFT code (109 atoms): 44 s on one H100.", "single points in r²SCAN, with the search for lower states, in our DFT code, 11 runs (108 to 109 atoms): 67 to 725 s each on 8 vCPUs (AMD EPYC 9755).", "single points in r²SCAN, then r²SCAN+rVV10, then PBEsol, with the search for lower states, in our DFT code, 8 runs (109 atoms): 131 to 286 s each on 8 vCPUs (AMD EPYC 9755).", "single points in HSE06, then DD-PBE0, with the search for lower states, in our DFT code, 8 runs (109 atoms): 16 to 28 s each on one H100.", "relaxations of the film with the guest taken out, in r²SCAN at the searches' cutoff, in our DFT code, 3 runs (108 atoms): 195 to 294 s each on 4 vCPUs (AMD EPYC 9755)."]}